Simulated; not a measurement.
{"what": "The passage of one HF molecule from the gas through graphene with a divacancy.", "series": ["Gases through graphene with a divacancy (the gas changes)", "HF through openings in graphene (the opening changes)", "HF through sheets with a divacancy (the sheet changes)"], "method": "Plane-wave PAW DFT in VASP 6.6.1, with Gaussian smearing of 0.05 eV, and a correction of the energy for the cell's dipole. Structures, and every value that names no other method, are from r²SCAN+rVV10 on a shifted 2×2 k-mesh, at its own lattice constant. Structures, paths and vibrations are on quicker settings (450 eV, coarser grids and softer datasets), and the values under energies are single points at 500 eV. At each minimum and top the next lower total moment was tried too. So was the next higher, if the free guest and the empty sheet have that much, if moments were opposed, or if the gap for turning a spin was under 1.2 eV. Where a low-lying state had two or more unpaired electrons on separate atoms, one start with those opposed was tried as well. The values of HSE06+D3(BJ), rev-vdW-DF2, RPBE+D3(0) are single points at those structures, from r²SCAN+rVV10's lowest spin state and any of another total within 0.4 eV, and not their own minima or saddles. D3 is added by the library dftd3, with no three-body term. Each value under energies includes the change that r²SCAN+rVV10 gave on a shifted 4×4 k-mesh. The periodic cell is neutral, with one guest, and the sheet free-standing, with no substrate or field. Spin is collinear, with no spin–orbit coupling. Energies are static, with no zero-point or thermal terms, except where they say so.", "search": "The learned potential PET-MAD-S 1.6 proposed the structures. It relaxed the gas from 36 random places and turns within the sheet, each at a fixed height and within 2.1 Å of the defect's middle, and from ten above it. From 0 of the lowest of those in which the gas and the sheet stayed whole, it pulled the gas out to both sides, which gave no whole way through. For its well, r²SCAN+rVV10 also relaxed the gas from just over that middle, in two turns. Minima were relaxed in r²SCAN+rVV10 with every atom free and the cell fixed. No way was tried on which the gas comes out in pieces or changes atoms with the sheet, and reactions weren't searched for, so a lower route or minimum may exist.", "lab_check": "This kind missed four of its five marks against measurements, in r²SCAN+rVV10, one of them only for want of two rates. The barriers out of bilayer silica's cage for Ar, Kr and Xe are 1% under, 11% over and 22% over those that we infer from release temperatures on Ru (Zhong et al., Adv. Funct. Mater. 29, 1806583), so their rise from Ar to Xe is 57% too steep. Ten wells on graphene are 19% deeper in all than values scaled from graphite's, and neon's twice as deep. Three wells' heights are within 4%. Of twelve measured limits on rates through perfect sheets, ten are met, and for two we have no rate. We found no measured barrier for a known vacancy, boundary or hole, so those are unchecked.", "known_errors": "The search can miss a lower path or minimum. Eight random cases were searched again, harder and from another seed: seven gave the same within 2 meV, and one a top 16% higher. In cells 1.8 times as large, three cases on graphene and h-BN had tops and wells within 7%. The other functionals are at the main one's lattice constant, so part of their spread is strain. In graphene and h-BN, RPBE gains about 0.8 eV for each Å by which the sheet's bonds lengthen in all, which can be most of a low barrier, and rev-vdW-DF2 a third of that. On the chalcogenides that turns the relaxations' noise into up to 0.01 eV, or all of helium's well. ", "definitions": "Energies count from the free, relaxed gas and the empty sheet, unless they say otherwise. The path runs from above the sheet to below it. A height is that of the gas's centre of mass over the sheet's middle plane, as that lies about the opening. A well is a minimum in which the gas is whole, and none of its atoms lies within 1.2 times their covalent radii's sum of one of the sheet's. A minimum that fails that test counts as bonded, but for a noble gas's. The energy that is simply called the well's is that of the lowest before the path's first hump, or where the faces are alike, of any deeper one after its last, whose mirror image would come first. One within the opening is any between the first and last humps, and can lie outside the sheet. The contacts are the shortest, and the tightest for the atoms' covalent radii, and needn't be whole shells. An element's widening is the mean move, away from the gas and within the sheet's plane, of its atom that is nearest to the gas and any up to 0.3 Å further. A tilt is the angle of the line from its F to its H from the upward normal.", "empty_sheet": {"cell": "C70", "lattice_constant_A": 2.456, "faces_are_alike": true, "widest_straight_channel_radius_to_the_nuclei_A": 1.77, "buckling_A": 0.0, "cell_moment_muB": 0, "about": "It was relaxed from the lowest form that an earlier search, in our DFT code, had found from starts near the plain cut. One whose atoms have hopped to other sites could be lower.", "largest_move_as_the_opening_relaxed_A": 0.34}, "free_gas": {"bonds_A": ["F–H 0.928"], "moment_muB": 0}, "outcome": "There is no barrier to give, as the learned potential found no way on which the gas came through whole and left the sheet's atoms in their places. DFT didn't test that. The search met a minimum in which the gas has broken, 1.34 eV under the free gas in r²SCAN+rVV10, which includes any change in the sheet's own form. The barrier to that wasn't calculated.", "energies": {"well_over_the_free_gas_eV": {"r²SCAN+rVV10": -0.199, "HSE06+D3(BJ)": -0.155, "rev-vdW-DF2": -0.172, "RPBE+D3(0)": -0.174}, "bonded_minimum_over_the_free_gas_eV": {"r²SCAN+rVV10": -1.34, "HSE06+D3(BJ)": -1.26, "rev-vdW-DF2": -1.04, "RPBE+D3(0)": -0.78}}, "agreement": {"well_over_the_free_gas": "The 4 functionals span 0.044 eV (22% of r²SCAN+rVV10's value), and agree on the sign."}, "well": {"height_A": 2.82, "from_the_axis_A": 0.77, "tilt_degrees": 156, "own_bonds_A": ["F–H 0.939"], "closest_contacts_A": ["H to C 2.10"], "bader_charge_e": -0.04, "largest_move_of_a_sheet_atom_A": 0.01, "cell_moment_muB": 0}, "bonded_minimum": {"height_A": -1.24, "from_the_axis_A": 1.0, "tilt_degrees": 19, "own_bonds_A": ["F–H 2.186"], "closest_contacts_A": ["H to C 1.08", "F to C 1.36"], "bader_charge_e": -0.59, "largest_move_of_a_sheet_atom_A": 0.77, "sheet_bonds_opened": ["C–C from 1.80 to 2.77 Å"], "cell_moment_muB": 0}, "structures": {"about": "Cartesian positions in Å, from r²SCAN+rVV10, of the guest and then of 24 of the sheet's atoms about its way.", "cell": [[14.737, 0.0, 0.0], [-7.368, 12.762, 0.0], [0.0, 0.0, 14.0]], "empty": ["C -1.94 2.46 0.00", "C -0.87 1.54 0.00", "C -1.89 3.87 0.00", "C 1.89 -3.87 0.00", "C 0.87 -1.54 0.00", "C 1.94 -2.46 0.00", "C 1.77 0.02 0.00", "C 3.10 -0.45 0.00", "C 0.43 2.20 0.00", "C 1.69 1.47 0.00", "C 0.53 3.72 0.00", "C 3.20 -1.85 0.00", "C 4.29 0.30 0.00", "C 2.95 2.32 0.00", "C 4.24 1.71 0.00", "C 3.00 3.79 0.00", "C -2.95 -2.32 0.00", "C -3.10 0.45 0.00", "C -1.77 -0.02 0.00", "C -3.20 1.85 0.00", "C -0.53 -3.72 0.00", "C 0.64 -4.52 0.00", "C -1.69 -1.47 0.00", "C -0.43 -2.20 0.00"], "well": ["F 0.75 0.06 2.86", "H 1.12 0.04 2.00", "C -1.94 2.46 0.00", "C -0.87 1.55 0.00", "C -1.89 3.87 0.00", "C 1.89 -3.87 0.00", "C 0.87 -1.55 -0.01", "C 1.94 -2.46 0.00", "C 1.77 0.02 0.00", "C 3.10 -0.45 0.01", "C 0.43 2.21 -0.01", "C 1.69 1.48 -0.01", "C 0.53 3.72 -0.01", "C 3.20 -1.85 0.00", "C 4.29 0.30 0.01", "C 2.95 2.32 0.00", "C 4.24 1.71 0.00", "C 3.00 3.79 -0.01", "C -2.96 -2.32 0.00", "C -3.10 0.45 0.00", "C -1.77 -0.02 0.00", "C -3.20 1.85 0.00", "C -0.53 -3.72 -0.01", "C 0.64 -4.52 0.00", "C -1.69 -1.48 0.00", "C -0.43 -2.20 -0.01"], "bonded_minimum": ["F 0.65 -0.78 -1.38", "H 1.03 -0.19 0.69", "C -1.88 2.45 0.04", "C -0.76 1.62 0.04", "C -1.86 3.88 0.05", "C 1.86 -3.91 -0.10", "C 0.66 -1.91 -0.64", "C 1.88 -2.50 -0.29", "C 1.92 0.33 0.39", "C 3.10 -0.37 0.12", "C 0.51 2.32 0.13", "C 1.83 1.70 0.22", "C 0.56 3.80 0.08", "C 3.10 -1.78 -0.10", "C 4.31 0.35 0.05", "C 3.05 2.45 0.10", "C 4.29 1.76 0.08", "C 3.05 3.87 0.06", "C -3.01 -2.38 -0.08", "C -3.06 0.41 -0.01", "C -1.78 -0.15 -0.06", "C -3.14 1.81 0.03", "C -0.60 -3.87 -0.09", "C 0.62 -4.59 -0.07", "C -1.75 -1.60 -0.17", "C -0.58 -2.44 -0.29"]}, "run_times": ["r²SCAN+rVV10 relaxations of the perfect sheet's unit in VASP, at eight lattice constants (2 atoms): 292 s on 8 vCPUs (AMD EPYC).", "r²SCAN+rVV10 relaxation in VASP, with any trials of other spin states, 6 runs (70 to 72 atoms): 962 to 4,627 s each on 16 vCPUs (AMD EPYC, Intel Xeon).", "r²SCAN+rVV10 relaxation in VASP, with any trials of other spin states (2 atoms): 159 s on 8 vCPUs (Intel Xeon).", "a search for resting places and paths, by the learned potential PET-MAD-S 1.6 (72 atoms): 320 s on 8 vCPUs (AMD EPYC).", "single points in VASP, with any trials of other spin states, by r²SCAN+rVV10, rev-vdW-DF2, RPBE+D3(0), 3 runs (70 to 72 atoms): 2,053 to 4,413 s each on 16 vCPUs (AMD EPYC).", "single points in VASP, with any trials of other spin states, by r²SCAN+rVV10, HSE06+D3(BJ), 3 runs (70 to 72 atoms): 1,492 to 3,094 s each on 32 vCPUs (AMD EPYC).", "the guest's vibrations by finite differences, in r²SCAN+rVV10, in VASP (2 atoms): 469 s on 8 vCPUs (AMD EPYC).", "single points in VASP, with any trials of other spin states, by r²SCAN+rVV10, rev-vdW-DF2, RPBE+D3(0) (2 atoms): 163 s on 8 vCPUs (AMD EPYC).", "single points in VASP, with any trials of other spin states, by r²SCAN+rVV10, HSE06+D3(BJ) (2 atoms): 154 s on 8 vCPUs (AMD EPYC).", "single points in VASP, with any trials of other spin states, by r²SCAN+rVV10 (2 atoms): 62 s on 8 vCPUs (AMD EPYC)."]}